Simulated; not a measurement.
{"formula": "AgAlTe2", "space_group": "I-42d", "property": "the gap's shift by zero-point motion and by warming, and its slope", "method": {"name": "the gap with temperature, starting from the crystal as relaxed in r²SCAN+rVV10", "program": "VASP 6.6.1; our DFT code; the learned potential PET-OMAD; the learned potential PET-MAD", "settings": {"functional": "r2SCAN"}, "run_in": "r²SCAN", "by_quantity": ["band gap: r²SCAN+rVV10's gap plus its shift to 300 K, by r²SCAN's harmonic phonons, and in part a learned potential's expansion of a structure that it relaxed and DFT didn't", "slope of the gap with temperature, zero-point shift of the gap: r²SCAN's harmonic phonons, and in part a learned potential's expansion of a structure that it relaxed and DFT didn't"], "in_general": "Second-order perturbation theory (Allen, Heine and Cardona, non-adiabatic) shifts the ground state's band edges by PBEsol's or r²SCAN's harmonic phonons, corrected for long polar waves. Thermal expansion comes from a learned potential, which relaxes the crystal itself, and its effect from the ground state's method. Anharmonicity, spin–orbit coupling and excitons are omitted. PBE's zero-point shifts mostly lie within 25% of measured ones (Miglio and others, 2020), and slopes are usually too gentle. A run that names no functional takes r²SCAN where the tool allows that for the crystal, and otherwise PBEsol. In our tests on 15 crystals, r²SCAN's zero-point shifts were 40% over measured ones at the median. PBEsol's shifts are ABINIT's or Quantum ESPRESSO 7.5's, with our own pseudopotentials. r²SCAN's are VASP's, from displaced supercells. Our scripts join the sums and work out α, the expansion, supercells' force constants and, outside ABINIT, the longest waves."}, "values": {"zero-point_shift_of_the_gap_with_r²SCAN's_phonons_in_meV": -59, "shift_of_the_gap_at_300_K_from_the_static_crystal's_with_r²SCAN's_phonons_in_meV": -123, "change_of_the_gap_with_temperature_near_300_K_with_r²SCAN's_phonons_in_meV/K": -0.322, "change_of_the_gap_with_temperature_near_300_K_at_a_fixed_lattice_with_r²SCAN's_phonons_in_meV/K": -0.232, "zero-point_shift_of_the_gap_at_a_fixed_lattice_with_r²SCAN's_phonons_in_meV": -41, "shift_of_the_gap_at_300_K_at_a_fixed_lattice_with_r²SCAN's_phonons_in_meV": -90, "band_gap_at_300_K_with_r²SCAN's_phonons_in_eV": 1.59, "Fröhlich_coupling_α_of_the_more_strongly_coupled_carrier_with_r²SCAN's_phonons": 0.4}, "structure": {"cell": {"a": 6.344, "c": 12.019}, "sites": [["Ag", "4a", 0, 0, 0], ["Al", "4b", 0, 0, 0.5], ["Te", "8d", 0.2706, 0.25, 0.125]], "relaxed_in": "r²SCAN+rVV10", "starting_structure": "a measured one from the Crystallography Open Database"}, "notes_on_the_results": {"notes": ["The gap with temperature, by the non-adiabatic theory of Allen, Heine and Cardona in VASP, with r²SCAN's electrons and harmonic phonons in the ground state's own cell. Between the ground state's band edges this calculation has a gap of 1.74 eV.", "At a fixed lattice, zero-point motion moves the valence edge (at Γ) by +17 meV and the conduction edge (at Γ) by −23, and so the gap by −41. At 300 K these are +13, −77 and −90 meV.", "For comparison, the long-range field of polar phonons alone would bind a hole by 11 meV (α = 0.36, with ⟨√m⟩² = 0.42 electron masses), and an electron by 6 meV (α = 0.21, with ⟨√m⟩² = 0.14 electron masses). That is Fröhlich's αħω, with ε∞ = 7.6, ε₀ = 9.4 and a mean polar phonon of 30 meV. The Born charges and ε∞ are by perturbation theory in our DFT code, with r²SCAN.", "The phonons' mean energy is 18 meV. The atoms' root mean square displacements along one axis at 0 and 300 K are, in pm: Al 5.5 and 11.7; Ag 5.3 and 17.2; Te 4.2 and 12.2.", "The thermal expansion is by the quasi-harmonic approximation to first order, in the learned potential PET-OMAD, on a structure that the potential relaxed and DFT didn't. Put on the ground state's own cell, it changes the volume by +0.40% at 0 K and +0.66% at 300 K, by which temperature it has changed a by +0.93% and c by −1.19%. In r²SCAN+rVV10 that moves the gap by −18 and −33 meV, with a slope of −0.090 meV/K near 300 K. A second learned potential, PET-MAD, gives its own expansion, likewise of a structure that it relaxed, by which the gap in r²SCAN+rVV10 moves by −15 and −26 meV, with a slope of −0.068 meV/K. Such potentials' expansions are typically 10 to 20% off measurement, and they often err on which axis expands more.", "In all, the gap lies −59 meV from the static crystal's at 0 K, and −123 meV at 300 K. Near 300 K it changes by −0.322 meV/K: −0.232 by vibrations and −0.090 by expansion. With r²SCAN+rVV10's static gap of 1.71 eV, that leaves 1.59 eV at 300 K.", "The phonons were calculated in one supercell, of 64 atoms and with one wave vector for its electrons, and interpolated to a mesh of 16×16×16, with a correction for longer polar waves. Halving that mesh moves the shifts at 0 and 300 K by 6 and 1 meV, and the slope by 0.03 meV/K. The interpolation has the atoms' dipoles but not their quadrupoles, which overstates the piezoelectric coupling to sound, and can steepen the gap's fall by a few hundredths of a meV/K. Spin–orbit coupling is left out, which with Te can change an edge and its shift."], "on_the_method": {"caveats": ["A second learned potential, PET-MAD, gives its own expansion, likewise of a structure that it relaxed, by which the gap in r²SCAN+rVV10 moves by −15 and −26 meV, with a slope of −0.068 meV/K. Such potentials' expansions are typically 10 to 20% off measurement, and they often err on which axis expands more."]}}, "run_times": {"this_calculation": ["Our DFT code, r²SCAN single point (8 atoms, 75 k-points): 11 s on 4 vCPUs (Intel Xeon).", "Our DFT code, r²SCAN DFPT permittivity and Born charges with their ground state (8 atoms, 75 k-points, 6×6×6 k-mesh for the density and further k-points of its own for the field's response): 1.7 min on 16 vCPUs (Intel Xeon).", "The learned potential PET-OMAD, relaxation, and quasi-harmonic phonons in supercells (8-atom unit cell): 98 s on 4 vCPUs (AMD EPYC).", "Our DFT code, r²SCAN+rVV10 single point, 7 runs (8 atoms, 147 k-points): 8 to 18 s each on 4 vCPUs, summing to 81 s.", "Our DFT code, r²SCAN+rVV10 single point with band energies, 8 runs (8 atoms, 36 k-points): from 6 s (bands at 10 k-points) to 17 s (bands at 31 k-points) on 4 vCPUs, summing to 83 s.", "The learned potential PET-MAD, relaxation, and quasi-harmonic phonons in supercells (8-atom unit cell): 2.4 min on 4 vCPUs (AMD EPYC)."]}}